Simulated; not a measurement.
{"formula": "Ta3O6N", "space_group": "Cm", "property": "dielectric response", "method": {"name": "r²SCAN perturbation theory, at 0 K", "program": "dft", "known_error": "In our tests against measurements, in r²SCAN, electronic permittivities over 5, in transition metals' compounds, were typically 16% too high (12 crystals)."}, "notes": ["The indices and the reflectance, at normal incidence, hold well below the gap and above the vibrations, and the polarisability is by Clausius and Mossotti's relation. A single permittivity is a mean over directions, and the single index and the reflectance follow from the mean electronic permittivity. The principal indices are listed lowest first, and the birefringence is their spread.", "Tensors have x along a and y in the plane of a and b, and a Born tensor is that of the atom at its site's listed position, with a row for each direction of the field. An element's sites are numbered in the structure's order.", "The listed frequencies are harmonic, at Γ and transverse, with each degenerate set given once, and a negative one is imaginary. Stability away from Γ wasn't calculated.", "The values leave out spin–orbit coupling.", "The remaining notes are on the crystal's structure and ground state.", "The gap in r²SCAN is typically 20 to 30% too narrow, by our tests."], "caution": "Some of these results are doubtful; see the notes after them.", "values": {"static_permittivity": null, "electronic_permittivity": 5.2, "ionic_permittivity": null, "refractive_index": 2.28, "principal_refractive_indices": [2.273, 2.282, 2.284], "birefringence": 0.012, "reflectance_below_the_gap": 0.152, "electronic_polarisability_Å3_per_formula_unit": 19.1, "static_permittivity_tensor": null, "electronic_permittivity_tensor": [[5.21, 0, -0.02], [0, 5.21, 0], [-0.02, 0, 5.17]], "born_charges_e": [{"site": "Ta1", "mean": 7.24, "tensor": [[6.44, 0, 0.35], [0, 7.54, 0], [0.28, 0, 7.73]]}, {"site": "Ta2", "mean": 7.28, "tensor": [[8.45, 0, -0.92], [0, 6.53, 0], [-0.94, 0, 6.85]]}, {"site": "Ta3", "mean": 7.58, "tensor": [[6.86, 0, -0.4], [0, 6.62, 0], [0.28, 0, 9.27]]}, {"site": "Ta4", "mean": 6.37, "tensor": [[6.48, 0, -0.13], [0, 6.54, 0], [-0.44, 0, 6.09]]}, {"site": "Ta5", "mean": 6.54, "tensor": [[6.35, 0, 0.49], [0, 6.99, 0], [-0.24, 0, 6.3]]}, {"site": "Ta6", "mean": 7.46, "tensor": [[6.54, 0, 0.2], [0, 6.69, 0], [0.44, 0, 9.15]]}, {"site": "Ta7", "mean": 7.57, "tensor": [[8.24, 0, -0.8], [0, 7.24, 0], [-0.24, 0, 7.23]]}, {"site": "Ta8", "mean": 6.73, "tensor": [[6.94, 0, 0.9], [0, 6.92, 0], [0.92, 0, 6.35]]}, {"site": "Ta9", "mean": 9.15, "tensor": [[8.64, 0, 0.14], [0, 9.88, 0], [-0.65, 0, 8.93]]}, {"site": "O1", "mean": -3.01, "tensor": [[-6.63, 0, 0.1], [0, -1.0, 0], [0.21, 0, -1.41]]}, {"site": "O2", "mean": -3.23, "tensor": [[-1.09, 0, 0.62], [0, -1.3, 0], [0.13, 0, -7.29]]}, {"site": "O3", "mean": -2.95, "tensor": [[-6.7, 0, 0.2], [0, -1.12, 0], [0.77, 0, -1.04]]}, {"site": "O4", "mean": -2.98, "tensor": [[-1.08, 0, -0.13], [0, -1.11, 0], [0.02, 0, -6.76]]}, {"site": "O5", "mean": -2.96, "tensor": [[-2.3, 0, -0.04], [0, -5.08, 0], [-0.06, 0, -1.5]]}, {"site": "O6", "mean": -3.08, "tensor": [[-1.43, 0, 0.1], [0, -5.71, 0], [-0.14, 0, -2.09]]}, {"site": "O7", "mean": -3.09, "tensor": [[-2.49, 0, 0.05], [0, -5.67, 0], [0, 0, -1.12]]}, {"site": "O8", "mean": -3.51, "tensor": [[-1.42, 0, -0.03], [0, -7.6, 0], [0.09, 0, -1.51]]}, {"site": "O9", "mean": -3.12, "tensor": [[-2.06, 0, -0.04], [0, -5.98, 0], [-0.11, 0, -1.32]]}, {"site": "O10", "mean": -3.04, "tensor": [[-1.59, 0, -0.31], [0, -5.29, 0], [-0.22, 0, -2.23]]}, {"site": "O11", "mean": -2.96, "tensor": [[-2.34, 0, 0], [0, -5.03, 0], [-0.07, 0, -1.51]]}, {"site": "O12", "mean": -2.98, "tensor": [[-1.04, 0, -0.4], [0, -1.17, 0], [-0.02, 0, -6.74]]}, {"site": "O13", "mean": -2.95, "tensor": [[-6.78, 0, 0.09], [0, -1.08, 0], [0.57, 0, -1.0]]}, {"site": "O14", "mean": -3.02, "tensor": [[-0.92, 0, -0.18], [0, -1.2, 0], [-0.04, 0, -6.94]]}, {"site": "O15", "mean": -2.83, "tensor": [[-6.1, 0, -0.01], [0, -1.02, 0], [-0.01, 0, -1.39]]}, {"site": "O16", "mean": -3.02, "tensor": [[-1.31, 0, -0.06], [0, -1.11, 0], [-0.1, 0, -6.65]]}, {"site": "O17", "mean": -3.06, "tensor": [[-5.68, 0, -0.08], [0, -1.16, 0], [-0.18, 0, -2.36]]}, {"site": "O18", "mean": -3.06, "tensor": [[-1.26, 0, 0.54], [0, -1.07, 0], [0.21, 0, -6.86]]}, {"site": "N1", "mean": -3.68, "tensor": [[-3.05, 0, -0.14], [0, -5.64, 0], [-0.04, 0, -2.34]]}, {"site": "N2", "mean": -3.7, "tensor": [[-3.16, 0, 0.24], [0, -5.34, 0], [0.03, 0, -2.6]]}, {"site": "N3", "mean": -3.67, "tensor": [[-6.49, 0, -0.35], [0, -1.28, 0], [-0.44, 0, -3.25]]}], "infrared_active_frequencies_cm-1": [-35, 44, 51, 60, 68, 82, 84, 85, 92, 98, 117, 121, 130, 131, 144, 150, 153, 171, 176, 186, 189, 197, 201, 201, 206, 209, 214, 215, 221, 227, 228, 231, 231, 233, 241, 251, 258, 263, 264, 265, 266, 273, 275, 277, 283, 283, 293, 299, 308, 321, 322, 328, 340, 342, 373, 379, 394, 429, 436, 449, 476, 481, 494, 504, 506, 507, 516, 522, 544, 575, 591, 596, 646, 654, 690, 702, 722, 724, 725, 778, 781, 832, 912, 942, 996, 998, 1039], "permittivity_that_each_adds": null, "other_optical_frequencies_cm-1": [], "highest_polar_longitudinal_frequency_cm-1": 1039}, "structure": {"cell": {"a": 20.724, "b": 3.855, "c": 11.924, "beta": 120}, "sites": [["Ta", "2a", 0, 0, 0], ["Ta", "2a", 0.0238, 0, 0.7457], ["Ta", "2a", 0.1027, 0, 0.3717], ["Ta", "2a", 0.2098, 0, 0.7411], ["Ta", "2a", 0.6284, 0, 0.0036], ["Ta", "2a", 0.7354, 0, 0.3705], ["Ta", "2a", 0.8113, 0, 0.0002], ["Ta", "2a", 0.8391, 0, 0.7391], ["Ta", "2a", 0.9199, 0, 0.373], ["O", "2a", 0.0184, 0, 0.3846], ["O", "2a", 0.0474, 0, 0.1844], ["O", "2a", 0.1269, 0, 0.7587], ["O", "2a", 0.1661, 0, 0.5629], ["O", "2a", 0.2104, 0, 0.37], ["O", "2a", 0.2946, 0, 0.9596], ["O", "2a", 0.3216, 0, 0.7477], ["O", "2a", 0.4187, 0, 0.3721], ["O", "2a", 0.5175, 0, 0.0019], ["O", "2a", 0.5477, 0, 0.7915], ["O", "2a", 0.6287, 0, 0.3742], ["O", "2a", 0.6715, 0, 0.1816], ["O", "2a", 0.7153, 0, 0.9959], ["O", "2a", 0.7904, 0, 0.559], ["O", "2a", 0.8199, 0, 0.3586], ["O", "2a", 0.8718, 0, 0.1776], ["O", "2a", 0.8957, 0, 0.9591], ["O", "2a", 0.9689, 0, 0.5671], ["N", "2a", 0.0923, 0, 0.969], ["N", "2a", 0.7481, 0, 0.7832], ["N", "2a", 0.9438, 0, 0.7915]], "relaxed_in": "r²SCAN", "starting_structure": "a calculated one from the Materials Project"}, "ground_state": {"method": "r²SCAN", "program": "dft", "energy_above_hull_meV_per_atom": 9, "magnetic_order": "none"}, "notes_on_the_results": {"notes": ["The static permittivity is too unsure to count as a result. A vibration at Γ is imaginary, at 35i cm⁻¹, so in r²SCAN the crystal would distort, unless zero-point motion or heat holds it. The ions' response holds only at a minimum. Moving the atoms along the vibration at 35i cm⁻¹ would lower the space group to P1. From the electrons and the real vibrations alone, the static permittivity would be 32.3 along b, and from 28.5 to 41.4 in the plane of a and c, with a mean of 34.0. That leaves out a polar vibration that came out imaginary or at zero, so a real crystal's value may be far higher for a field along that vibration's dipole.", "The lowest optical vibration's kinetic energy is 98% Ta, and the highest one's 97% O.", "By site, the lowest vibration's kinetic energy is 89% Ta9."]}, "run_times": {"this_property": ["r²SCAN DFPT Γ-point phonons, permittivity and Born charges with their ground state (30 atoms, 40 k-points, further k-points of its own for the field's response): 3.5 min on 16 vCPUs (AMD EPYC).", "r²SCAN DFPT Γ-point phonons with their ground state (30 atoms, 144 k-points): 22 min on 16 vCPUs (AMD EPYC).", "Together these used 6.7 vCPU-hours."]}}